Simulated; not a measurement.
{"material": "amorphous SiO₂/largely crystalline HfO₂ with an oxide layer of 75% Ta and 25% Sr", "family": "dipole layers between amorphous silica and largely crystalline hafnia", "design": {"dopant": "Ta", "codopant": "Sr", "share": 25}, "added_cations_1e14_per_cm2": {"Sr": 1.81, "Ta": 5.44}, "method": "Learned potentials made this structure. NEP89 quenched the two films, and PET-MAD relaxed them, and then, with every mass set to 25 u, melted the middle of the stack at 5000 K, held it at 3200 K for 4.5 ps, cooled it to 1400 K in 9 ps and then to 100 K, and relaxed it. r²SCAN at 500 eV (PAW, Γ point, dipole correction) then relaxed it for up to 12 steps, towards 0.12 eV/Å. Atoms tagged 0 stayed where the potentials put them, and those tagged 2 moved as one body. The undoped stacks' and crystalline oxides' values were calculated beforehand in the DFT code, with the same PAW files. A threshold shift is the vacuum step of a blank, which is the same stack with a layer of HfO₂, less this stack's.", "check_against_measurements": "This method missed its check: for six elements, differences between mean shifts were 0.32 V off, where 0.25 was allowed and predicting no change gives 0.44. That supports a large change's direction, and not its size. The other quantities are unchecked. Measured with Sr alone, in other stacks: the most negative of five caps of unknown dose (Kirsch et al., Applied Physics Letters, 2008), whose shifts were 0.25 to 0.6 V in size (Sivasubramani et al., VLSI Symposium 2007).", "limits": "There is no silicon channel, gate metal or fixed charge, and the layer was put at the interface by hand. The potentials have no explicit long-range electrostatics. PET-MAD's energies favour large dipoles more than r²SCAN's do, so it probably exaggerates differences between layers. The slab's free faces can set its gap. The melt's height is fixed by an assumed volume for each oxide, which the added thickness mostly repeats.", "note": "This is one small glass. Its step scatters from glass to glass by 0.6 to 1.2 V, depending on the layer, so only the mean of many is a prediction. A state's shares are as the DFT code divides it among the atoms, and another division would give other shares.", "zero_of_the_shifts": "The blank only adds HfO₂ to HfO₂, which should shift nothing, yet its vacuum step lies 0.26 ± 0.05 V from that of the stack with no layer, for an unknown cause. So the zero of these shifts is unsure by about that much, and those from the blank were mostly more negative than the measured ones.", "threshold_shift_of_all_cells_V": {"mean": -0.465, "standard_error": 0.065, "cells": 127, "mean_from_the_stack_with_no_layer": -0.205}, "r2SCAN": {"vacuum_step_hafnia_less_silica_eV": -1.367, "slab_gap_eV": 3.624, "highest_filled_state_shares": {"Si": 0.04, "O": 0.95, "Hf": 0.0, "Sr": 0.01, "Ta": 0.0}, "lowest_empty_state_shares": {"Si": 0.01, "O": 0.36, "Hf": 0.06, "Sr": 0.01, "Ta": 0.57}, "threshold_shift_V": -1.035, "largest_force_left_eV_per_angstrom": 0.079, "dopants": {"Sr": {"effective_coordination_number": 5.02, "oxygen_bond_angstrom": 2.532, "share_of_its_oxygens_on_Si": 0.8, "share_of_its_oxygens_on_Hf": 0.0}, "Ta": {"effective_coordination_number": 5.15, "oxygen_bond_angstrom": 1.951, "share_of_its_oxygens_on_Si": 0.35, "share_of_its_oxygens_on_Hf": 0.54}}, "Si_O_Si_bridges": 40, "oxygens_on_one_Si": 16, "O_O_bonds": 0}, "structure_from_the_learned_potentials": {"cell_angstrom": [10.5, 10.5, 30.0], "elements": "Si O O O O O Si Si Si O O Si O O O O Si O Si O O Si Si O O O Si O O Si O O Si Si O Si O Si O O Si Si Si O O O O O Si O O O O O O O O O Si O O O Si O Si O Si O O O Si O Hf Hf Hf O O O O O O O O O O O O Hf Hf Hf O O Hf Hf Hf O Hf Hf O Hf Hf O O O O O Hf O O O Hf Hf O Hf O O O Hf O Hf O O O O O O O O Hf O O O O O O Hf Hf Hf O Hf O O O O Sr O O O Ta O Ta O O O Ta Ta Sr O O O O O O O O Ta Ta O O", "tags": "1110001011101001010110000001010001111000110010010101001010110110100101012222112221122111111211222121212111221111211122122111122222122121222111221111111111111111111111111", "positions_angstrom": [[0.047, 7.717, 11.45], [9.314, 5.029, 9.983], [4.109, 0.507, 9.991], [1.648, 9.165, 5.833], [3.771, 7.743, 5.455], [7.476, 1.032, 6.096], [3.654, 0.392, 11.58], [8.667, 5.42, 8.509], [1.767, 7.714, 16.227], [3.696, 9.366, 12.085], [7.494, 1.698, 12.774], [5.131, 8.196, 6.242], [3.711, 3.014, 15.503], [7.151, 5.95, 8.389], [3.136, 3.356, 7.398], [7.185, 7.057, 14.108], [9.757, 3.975, 6.487], [10.074, 0.404, 13.065], [4.71, 3.02, 7.37], [4.697, 1.447, 12.338], [1.571, 4.328, 9.595], [0.182, 9.459, 6.449], [2.316, 7.725, 6.151], [6.136, 0.165, 8.118], [9.752, 8.157, 6.112], [8.655, 4.036, 7.675], [6.038, 0.501, 6.558], [2.084, 0.873, 11.883], [9.465, 2.635, 5.682], [0.446, 5.17, 10.454], [4.958, 1.707, 6.432], [1.26, 6.576, 5.732], [10.224, 6.617, 6.297], [4.222, 7.838, 11.751], [1.326, 1.759, 15.576], [6.202, 2.11, 11.871], [1.754, 7.075, 17.798], [5.891, 5.716, 7.4], [1.317, 1.88, 8.7], [0.708, 3.971, 7.204], [5.472, 1.147, 9.314], [2.062, 3.186, 15.631], [0.189, 0.71, 8.859], [9.818, 6.382, 7.868], [7.693, 9.636, 13.296], [0.458, 9.828, 8.025], [9.933, 0.17, 5.733], [6.025, 3.689, 11.86], [9.016, 1.282, 6.449], [0.829, 6.734, 10.379], [6.062, 6.858, 6.226], [10.323, 0.731, 10.427], [9.345, 1.273, 8.07], [4.539, 5.926, 8.292], [3.895, 7.658, 10.138], [2.402, 7.455, 7.761], [0.817, 9.142, 11.391], [9.585, 5.311, 5.558], [0.592, 0.178, 11.739], [3.718, 6.551, 12.514], [4.741, 8.423, 7.813], [0.573, 7.215, 12.937], [8.382, 0.58, 13.494], [5.104, 2.772, 8.915], [6.542, 8.496, 13.598], [5.697, 9.625, 5.736], [1.774, 3.389, 8.269], [8.989, 7.602, 11.328], [5.662, 4.224, 6.8], [8.477, 3.824, 15.737], [3.788, 7.325, 8.568], [5.86, 8.027, 12.146], [4.442, 4.467, 24.105], [7.942, 9.72, 24.123], [6.192, 1.803, 23.008], [7.942, 0.688, 22.731], [9.712, 9.761, 20.85], [0.956, 1.977, 18.996], [6.194, 8.425, 24.492], [4.443, 3.214, 22.52], [7.946, 8.469, 22.538], [6.431, 9.685, 20.13], [4.12, 0.001, 17.57], [6.19, 5.614, 24.538], [6.189, 0.369, 24.544], [6.389, 2.195, 16.828], [1.495, 4.94, 19.576], [0.79, 8.429, 20.488], [5.891, 0.644, 18.842], [4.56, 8.522, 20.424], [6.133, 7.231, 20.879], [4.442, 0.687, 22.723], [9.9, 0.56, 19.289], [0.675, 3.378, 20.467], [4.442, 9.721, 24.12], [0.942, 0.688, 22.724], [0.942, 4.469, 24.111], [8.047, 8.407, 20.4], [4.444, 8.467, 22.537], [5.929, 6.11, 18.641], [7.941, 4.467, 24.109], [9.761, 1.059, 17.212], [2.692, 0.371, 24.541], [7.835, 1.369, 18.913], [6.137, 2.051, 20.807], [9.53, 4.406, 20.707], [2.694, 7.057, 23.018], [9.689, 3.175, 24.484], [9.649, 1.888, 20.853], [2.675, 7.678, 20.83], [4.62, 3.415, 20.414], [2.778, 0.949, 18.984], [9.695, 8.428, 24.494], [8.012, 3.249, 20.244], [9.754, 7.22, 20.853], [6.644, 9.758, 17.416], [7.943, 5.943, 22.725], [9.691, 1.806, 23.012], [6.412, 4.475, 19.891], [9.694, 7.058, 23.019], [2.694, 5.616, 24.538], [4.291, 5.157, 17.142], [1.292, 9.966, 19.229], [4.418, 2.332, 18.717], [4.02, 5.216, 19.564], [2.693, 3.176, 24.476], [0.938, 3.215, 22.526], [9.693, 0.37, 24.545], [2.692, 1.804, 23.007], [7.942, 3.215, 22.523], [1.66, 4.118, 14.351], [9.692, 5.616, 24.538], [0.944, 5.94, 22.724], [6.401, 7.27, 16.599], [0.943, 8.466, 22.537], [10.483, 0.207, 15.563], [0.942, 9.722, 24.119], [6.193, 7.058, 23.017], [6.191, 3.173, 24.478], [4.883, 8.822, 16.573], [9.046, 9.188, 18.604], [1.14, 9.193, 16.097], [4.444, 5.94, 22.72], [2.692, 8.428, 24.491], [7.51, 5.862, 11.874], [5.929, 4.542, 14.765], [4.66, 7.756, 18.543], [1.026, 6.542, 15.374], [8.343, 2.425, 16.945], [8.68, 1.154, 14.977], [0.415, 5.597, 13.814], [1.883, 4.056, 17.023], [8.865, 3.5, 18.338], [4.016, 10.434, 20.128], [2.586, 5.41, 18.188], [8.065, 8.401, 17.149], [3.912, 4.276, 12.939], [0.503, 4.713, 12.013], [9.09, 5.42, 14.008], [6.557, 1.327, 10.48], [8.879, 6.652, 16.512], [9.016, 9.226, 15.821], [2.762, 2.33, 20.787], [7.638, 7.172, 18.834], [3.324, 7.826, 15.897], [7.678, 5.707, 15.523], [5.311, 3.758, 16.3], [6.75, 4.864, 17.183], [5.55, 9.119, 14.698]]}, "structure_after_r2SCAN": {"cell_angstrom": [10.5, 10.5, 30.0], "elements": "Si O O O O O Si Si Si O O Si O O O O Si O Si O O Si Si O O O Si O O Si O O Si Si O Si O Si O O Si Si Si O O O O O Si O O O O O O O O O Si O O O Si O Si O Si O O O Si O Hf Hf Hf O O O O O O O O O O O O Hf Hf Hf O O Hf Hf Hf O Hf Hf O Hf Hf O O O O O Hf O O O Hf Hf O Hf O O O Hf O Hf O O O O O O O O Hf O O O O O O Hf Hf Hf O Hf O O O O Sr O O O Ta O Ta O O O Ta Ta Sr O O O O O O O O Ta Ta O O", "tags": "1110001011101001010110000001010001111000110010010101001010110110100101012222112221122111111211222121212111221111211122122111122222122121222111221111111111111111111111111", "positions_angstrom": [[0.056, 7.628, 11.468], [9.345, 4.987, 9.956], [4.127, 0.495, 9.994], [1.648, 9.165, 5.833], [3.771, 7.743, 5.455], [7.476, 1.032, 6.096], [3.696, 0.335, 11.583], [8.667, 5.42, 8.509], [1.786, 7.44, 16.254], [3.787, 9.315, 12.091], [7.508, 1.531, 12.79], [5.131, 8.196, 6.242], [3.73, 2.756, 15.424], [7.151, 5.95, 8.389], [3.136, 3.356, 7.398], [7.226, 6.8, 13.965], [9.757, 3.975, 6.487], [10.082, 0.242, 13.03], [4.71, 3.02, 7.37], [4.739, 1.378, 12.346], [1.61, 4.318, 9.582], [0.182, 9.459, 6.449], [2.316, 7.725, 6.151], [6.136, 0.165, 8.118], [9.752, 8.157, 6.112], [8.655, 4.036, 7.675], [6.038, 0.501, 6.558], [2.115, 0.776, 11.879], [9.465, 2.635, 5.682], [0.473, 5.118, 10.444], [4.958, 1.707, 6.432], [1.26, 6.576, 5.732], [10.224, 6.617, 6.297], [4.237, 7.769, 11.732], [1.332, 1.554, 15.467], [6.243, 2.024, 11.889], [1.729, 6.84, 17.848], [5.891, 5.716, 7.4], [1.317, 1.88, 8.7], [0.708, 3.971, 7.204], [5.481, 1.144, 9.314], [2.089, 2.972, 15.552], [0.189, 0.71, 8.859], [9.818, 6.382, 7.868], [7.702, 9.434, 13.223], [0.458, 9.828, 8.025], [9.933, 0.17, 5.733], [6.092, 3.604, 11.885], [9.016, 1.282, 6.449], [0.859, 6.674, 10.393], [6.062, 6.858, 6.226], [10.356, 0.651, 10.428], [9.345, 1.273, 8.07], [4.539, 5.926, 8.292], [3.866, 7.636, 10.132], [2.402, 7.455, 7.761], [0.866, 9.035, 11.42], [9.585, 5.311, 5.558], [0.633, 0.074, 11.722], [3.694, 6.505, 12.502], [4.741, 8.423, 7.813], [0.509, 7.077, 12.957], [8.388, 0.369, 13.451], [5.104, 2.772, 8.915], [6.59, 8.251, 13.502], [5.697, 9.625, 5.736], [1.774, 3.389, 8.269], [9.004, 7.54, 11.276], [5.662, 4.224, 6.8], [8.469, 3.483, 15.608], [3.788, 7.325, 8.568], [5.893, 7.853, 12.041], [4.549, 4.009, 23.927], [8.049, 9.262, 23.946], [6.299, 1.345, 22.831], [8.049, 0.23, 22.553], [9.827, 9.313, 20.675], [1.076, 1.591, 18.807], [6.301, 7.968, 24.315], [4.55, 2.756, 22.343], [8.053, 8.011, 22.36], [6.548, 9.258, 19.979], [4.192, -0.39, 17.413], [6.297, 5.157, 24.36], [6.296, -0.089, 24.367], [6.451, 1.833, 16.706], [1.602, 4.585, 19.502], [0.91, 7.953, 20.269], [5.994, 0.244, 18.713], [4.675, 8.134, 20.28], [6.229, 6.786, 20.696], [4.549, 0.229, 22.545], [10.041, 0.142, 19.132], [0.779, 2.968, 20.295], [4.549, 9.264, 23.942], [1.049, 0.23, 22.546], [1.049, 4.011, 23.933], [8.175, 7.997, 20.234], [4.552, 8.009, 22.359], [6.029, 5.71, 18.588], [8.048, 4.009, 23.931], [9.856, 0.682, 17.097], [2.799, -0.086, 24.363], [7.931, 0.972, 18.745], [6.234, 1.611, 20.632], [9.633, 3.969, 20.58], [2.801, 6.599, 22.84], [9.796, 2.717, 24.306], [9.764, 1.455, 20.679], [2.791, 7.244, 20.662], [4.717, 3.0, 20.26], [2.886, 0.55, 18.826], [9.802, 7.97, 24.316], [8.12, 2.823, 20.084], [9.854, 6.78, 20.677], [6.72, 9.353, 17.282], [8.05, 5.485, 22.547], [9.798, 1.348, 22.835], [6.511, 4.047, 19.772], [9.801, 6.6, 22.841], [2.801, 5.158, 24.36], [4.371, 4.79, 17.13], [1.42, 9.583, 19.134], [4.511, 1.962, 18.544], [4.108, 4.832, 19.517], [2.8, 2.718, 24.298], [1.045, 2.757, 22.349], [9.8, -0.087, 24.367], [2.799, 1.346, 22.829], [8.049, 2.758, 22.346], [1.696, 3.943, 14.293], [9.799, 5.158, 24.361], [1.051, 5.482, 22.547], [6.472, 6.894, 16.426], [1.05, 8.008, 22.359], [10.568, -0.091, 15.446], [1.049, 9.264, 23.942], [6.3, 6.6, 22.839], [6.298, 2.716, 24.3], [4.949, 8.432, 16.461], [9.174, 8.782, 18.43], [1.252, 8.956, 16.089], [4.551, 5.482, 22.542], [2.799, 7.97, 24.313], [7.555, 5.719, 11.753], [5.926, 4.271, 14.719], [4.728, 7.342, 18.418], [0.984, 6.322, 15.388], [8.408, 2.052, 16.806], [8.692, 0.843, 14.965], [0.414, 5.416, 13.788], [1.935, 3.861, 16.939], [8.986, 3.11, 18.201], [4.167, 10.041, 19.951], [2.679, 5.158, 18.148], [8.164, 8.029, 16.984], [3.987, 4.251, 12.995], [0.532, 4.595, 11.972], [9.098, 5.132, 13.909], [6.585, 1.309, 10.462], [8.931, 6.279, 16.378], [9.126, 8.876, 15.663], [2.866, 1.888, 20.621], [7.721, 6.804, 18.659], [3.35, 7.395, 15.908], [7.683, 5.372, 15.404], [5.363, 3.401, 16.247], [6.82, 4.5, 17.102], [5.557, 8.811, 14.596]]}, "run_times": ["melt and quench of 2 cells with the learned potential PET-MAD, 64 runs (169 atoms): 2,132 to 3,980 s each on 4 vCPUs (AMD EPYC, Intel Xeon).", "r²SCAN relaxation, 128 runs (169 atoms): 130 to 752 s each on 16 vCPUs (AMD EPYC, Intel Xeon).", "HSE06 single point, 4 runs (169 atoms): 419 to 652 s each on 16 vCPUs (AMD EPYC)."]}